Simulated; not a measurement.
{"material": "amorphous SiO₂/largely crystalline HfO₂ with an oxide layer of 50% Li and 50% Ti", "family": "dipole layers between amorphous silica and largely crystalline hafnia", "design": {"dopant": "Li", "codopant": "Ti", "share": 50}, "added_cations_1e14_per_cm2": {"Li": 3.63, "Ti": 3.63}, "method": "Learned potentials made this structure. NEP89 quenched the two films, and PET-MAD relaxed them, and then, with every mass set to 25 u, melted the middle of the stack at 5000 K, held it at 3200 K for 4.5 ps, cooled it to 1400 K in 9 ps and then to 100 K, and relaxed it. r²SCAN at 500 eV (PAW, Γ point, dipole correction) then relaxed it for up to 12 steps, towards 0.12 eV/Å. Atoms tagged 0 stayed where the potentials put them, and those tagged 2 moved as one body. The undoped stacks' and crystalline oxides' values were calculated beforehand in the DFT code, with the same PAW files. A threshold shift is the vacuum step of a blank, which is the same stack with a layer of HfO₂, less this stack's.", "check_against_measurements": "This method missed its check: for six elements, differences between mean shifts were 0.32 V off, where 0.25 was allowed and predicting no change gives 0.44. That supports a large change's direction, and not its size. The other quantities are unchecked. No measured shift was compared for Li. Measured with Ti alone, in other stacks: about +0.25 V for 1 nm of its oxide (Maeng et al., Applied Physics Letters 96, 082905, 2010).", "limits": "There is no silicon channel, gate metal or fixed charge, and the layer was put at the interface by hand. The potentials have no explicit long-range electrostatics. PET-MAD's energies favour large dipoles more than r²SCAN's do, so it probably exaggerates differences between layers. The slab's free faces can set its gap. The melt's height is fixed by an assumed volume for each oxide, which the added thickness mostly repeats.", "note": "This is one small glass. Its step scatters from glass to glass by 0.6 to 1.2 V, depending on the layer, so only the mean of many is a prediction. A state's shares are as the DFT code divides it among the atoms, and another division would give other shares.", "zero_of_the_shifts": "The blank only adds HfO₂ to HfO₂, which should shift nothing, yet its vacuum step lies 0.26 ± 0.05 V from that of the stack with no layer, for an unknown cause. So the zero of these shifts is unsure by about that much, and those from the blank were mostly more negative than the measured ones.", "threshold_shift_of_all_cells_V": {"mean": -0.652, "standard_error": 0.075, "cells": 128, "mean_from_the_stack_with_no_layer": -0.387}, "r2SCAN": {"vacuum_step_hafnia_less_silica_eV": -1.839, "slab_gap_eV": 3.444, "highest_filled_state_shares": {"O": 0.95, "Si": 0.01, "Hf": 0.03, "Ti": 0.01, "Li": 0.01}, "lowest_empty_state_shares": {"O": 0.2, "Si": 0.01, "Hf": 0.02, "Ti": 0.77, "Li": 0.0}, "threshold_shift_V": -0.019, "largest_force_left_eV_per_angstrom": 0.119, "dopants": {"Li": {"effective_coordination_number": 3.55, "oxygen_bond_angstrom": 1.977, "share_of_its_oxygens_on_Si": 0.2, "share_of_its_oxygens_on_Hf": 0.8}, "Ti": {"effective_coordination_number": 4.32, "oxygen_bond_angstrom": 1.867, "share_of_its_oxygens_on_Si": 0.31, "share_of_its_oxygens_on_Hf": 0.56}}, "Si_O_Si_bridges": 44, "oxygens_on_one_Si": 8, "O_O_bonds": 0}, "structure_from_the_learned_potentials": {"cell_angstrom": [10.5, 10.5, 28.0], "elements": "O O Si O Si O O O O O Si Si O O O O O O O Si O O Si O O O O O Si O O O O Si O Si O Si O O Si O O O Si O O O Si O Si Si Si Si Si O O O O O O O O O Si Si Si Si O Si O Si Hf O O O Hf Hf O O O O O O Hf Hf O O O O O O O O O O O O O O O Hf Hf O O Hf Hf O O Hf Hf O O O Hf O O Hf Hf Hf O Hf O O O O O Hf O O Hf Hf O Hf O O O O Hf Hf O O Hf Hf O O O Ti Ti O Li O Li Li O O Ti Li O O Ti O", "tags": "000100110111100000111011001101010000010101100100101111111100111110000000112212212121222121111221222222112111122221221122112121122211211112121112111111111111111111", "positions_angstrom": [[3.497, 2.172, 6.206], [4.709, 10.22, 8.533], [0.591, 2.062, 8.568], [7.506, 2.573, 9.37], [2.102, 1.363, 6.217], [1.678, 7.81, 5.109], [0.678, 2.02, 10.157], [7.026, 2.572, 12.705], [9.574, 1.588, 8.225], [8.517, 0.124, 10.383], [6.991, 4.066, 9.7], [9.593, 5.219, 11.211], [5.733, 4.072, 10.714], [1.025, 2.388, 5.551], [9.637, 4.157, 6.299], [4.038, 8.484, 5.761], [7.383, 0.137, 8.176], [5.687, 0.768, 6.366], [4.689, 8.262, 10.649], [4.825, 5.16, 11.504], [10.294, 6.154, 10.123], [10.448, 8.305, 8.842], [4.686, 1.011, 9.573], [8.252, 7.93, 9.956], [1.365, 6.654, 7.489], [8.922, 6.267, 7.92], [9.222, 6.122, 12.499], [2.302, 7.827, 9.765], [2.509, 8.99, 5.867], [9.335, 8.754, 12.302], [2.26, 10.498, 5.341], [3.311, 1.083, 10.424], [4.19, 7.248, 8.137], [8.236, 1.189, 9.044], [9.948, 6.637, 5.574], [6.011, 10.142, 7.508], [7.526, 5.428, 5.88], [3.816, 7.288, 9.713], [5.747, 3.474, 6.281], [4.451, 1.761, 12.721], [4.978, 2.168, 6.821], [3.973, 2.871, 15.41], [0.086, 4.063, 11.689], [4.911, 2.234, 8.464], [9.001, 5.64, 6.428], [9.776, 0.578, 17.376], [5.216, 6.1, 6.241], [1.629, 1.094, 7.765], [0.468, 2.488, 11.688], [0.963, 3.523, 7.928], [5.511, 8.006, 12.026], [9.417, 7.138, 9.174], [5.988, 1.4, 12.349], [3.087, 1.213, 12.046], [9.46, 7.501, 13.366], [3.883, 5.814, 10.357], [8.207, 4.742, 10.529], [1.916, 2.274, 12.377], [6.573, 4.87, 8.334], [2.074, 9.091, 7.419], [6.472, 0.211, 13.398], [5.848, 0.962, 10.746], [9.815, 1.71, 12.472], [2.741, 10.292, 12.743], [8.276, 9.139, 11.072], [6.244, 4.941, 6.727], [4.938, 7.596, 6.769], [1.471, 7.997, 8.415], [6.199, 8.6, 7.041], [1.042, 6.544, 5.89], [1.518, 5.007, 5.606], [0.704, 3.779, 6.326], [9.958, 9.45, 18.431], [1.452, 9.83, 15.044], [6.348, 6.665, 21.076], [9.848, 4.142, 20.886], [4.319, 1.689, 16.925], [8.098, 5.55, 21.368], [8.094, 9.429, 22.822], [7.88, 8.291, 18.333], [6.348, 4.141, 20.884], [8.055, 5.538, 19.307], [2.848, 6.664, 21.078], [1.298, 8.485, 17.798], [4.597, 5.551, 21.368], [1.096, 0.302, 21.354], [8.101, 6.99, 22.888], [7.749, 1.087, 15.446], [9.847, 1.422, 21.068], [3.042, 7.99, 15.513], [4.732, 5.636, 14.976], [3.168, 5.796, 17.199], [4.692, 5.156, 19.273], [4.595, 9.43, 22.826], [4.598, 6.989, 22.891], [8.403, 3.206, 18.34], [6.345, 9.393, 20.873], [4.596, 4.176, 22.837], [9.848, 6.668, 21.066], [4.596, 1.734, 22.883], [9.848, 9.396, 20.871], [6.348, 8.14, 22.459], [6.462, 4.372, 18.623], [2.804, 0.385, 17.261], [2.848, 9.391, 20.872], [8.116, 7.228, 16.482], [9.844, 4.642, 18.649], [1.084, 0.055, 19.282], [3.951, 4.482, 12.653], [1.096, 5.55, 21.367], [9.848, 8.138, 22.453], [1.098, 4.176, 22.839], [1.097, 1.734, 22.885], [0.666, 3.627, 17.507], [2.848, 8.139, 22.459], [2.847, 1.417, 21.067], [0.33, 7.48, 14.237], [0.057, 4.168, 15.584], [9.848, 2.884, 22.466], [6.347, 2.883, 22.465], [8.777, 4.166, 14.467], [8.625, 2.266, 13.95], [8.096, 4.176, 22.841], [9.457, 5.621, 16.869], [2.846, 4.14, 20.883], [4.602, 8.281, 18.198], [6.032, 2.74, 17.608], [4.596, 0.301, 21.352], [1.093, 6.989, 22.888], [6.347, 1.417, 21.07], [7.936, 1.468, 17.498], [2.795, 4.584, 18.663], [8.097, 1.734, 22.887], [2.828, 9.541, 18.665], [3.222, 2.76, 18.198], [6.442, 6.013, 17.299], [1.07, 5.486, 19.304], [1.096, 9.429, 22.825], [4.582, 6.911, 16.474], [8.097, 0.304, 21.353], [6.14, 0.295, 17.112], [4.499, 0.083, 15.196], [6.171, 9.529, 18.684], [2.847, 2.883, 22.462], [6.86, 8.842, 11.813], [9.717, 8.482, 16.548], [1.765, 4.673, 14.763], [3.359, 9.467, 14.256], [3.555, 4.372, 14.456], [10.315, 2.282, 15.182], [0.467, 0.732, 15.817], [4.588, 0.169, 19.272], [6.903, 6.946, 19.159], [1.509, 1.704, 18.135], [7.918, 0.252, 19.15], [4.671, 8.492, 13.337], [1.088, 8.296, 15.765], [7.64, 5.486, 13.61], [5.788, 6.372, 12.124], [8.26, 7.264, 14.459], [6.328, 10.186, 15.159], [6.398, 8.453, 15.879]]}, "structure_after_r2SCAN": {"cell_angstrom": [10.5, 10.5, 28.0], "elements": "O O Si O Si O O O O O Si Si O O O O O O O Si O O Si O O O O O Si O O O O Si O Si O Si O O Si O O O Si O O O Si O Si Si Si Si Si O O O O O O O O O Si Si Si Si O Si O Si Hf O O O Hf Hf O O O O O O Hf Hf O O O O O O O O O O O O O O O Hf Hf O O Hf Hf O O Hf Hf O O O Hf O O Hf Hf Hf O Hf O O O O O Hf O O Hf Hf O Hf O O O O Hf Hf O O Hf Hf O O O Ti Ti O Li O Li Li O O Ti Li O O Ti O", "tags": "000100110111100000111011001101010000010101100100101111111100111110000000112212212121222121111221222222112111122221221122112121122211211112121112111111111111111111", "positions_angstrom": [[3.497, 2.172, 6.206], [4.709, 10.22, 8.533], [0.591, 2.062, 8.568], [7.518, 2.585, 9.375], [2.102, 1.363, 6.217], [1.678, 7.81, 5.109], [0.654, 2.061, 10.153], [6.986, 2.69, 12.552], [9.574, 1.588, 8.225], [8.508, 0.159, 10.367], [6.987, 4.073, 9.697], [9.558, 5.274, 11.205], [5.706, 4.112, 10.68], [1.025, 2.388, 5.551], [9.637, 4.157, 6.299], [4.038, 8.484, 5.761], [7.383, 0.137, 8.176], [5.687, 0.768, 6.366], [4.698, 8.321, 10.62], [4.827, 5.222, 11.461], [10.287, 6.161, 10.102], [10.448, 8.305, 8.842], [4.655, 1.021, 9.535], [8.233, 7.951, 9.923], [1.365, 6.654, 7.489], [8.922, 6.267, 7.92], [9.191, 6.234, 12.452], [2.298, 7.862, 9.768], [2.509, 8.99, 5.867], [9.378, 8.847, 12.209], [2.26, 10.498, 5.341], [3.268, 1.181, 10.341], [4.19, 7.248, 8.137], [8.236, 1.189, 9.044], [9.948, 6.637, 5.574], [6.011, 10.142, 7.508], [7.526, 5.428, 5.88], [3.816, 7.344, 9.701], [5.747, 3.474, 6.281], [4.418, 1.869, 12.613], [4.978, 2.168, 6.821], [3.914, 3.153, 15.269], [0.014, 4.107, 11.726], [4.911, 2.234, 8.464], [9.001, 5.64, 6.428], [9.647, 0.979, 17.148], [5.216, 6.1, 6.241], [1.629, 1.094, 7.765], [0.427, 2.534, 11.674], [0.963, 3.523, 7.928], [5.509, 8.076, 11.999], [9.407, 7.152, 9.161], [5.951, 1.514, 12.233], [3.047, 1.331, 11.954], [9.415, 7.622, 13.289], [3.88, 5.874, 10.334], [8.175, 4.783, 10.536], [1.888, 2.377, 12.351], [6.573, 4.87, 8.334], [2.074, 9.091, 7.419], [6.423, 0.32, 13.262], [5.824, 0.977, 10.68], [9.765, 1.761, 12.437], [2.679, 10.385, 12.576], [8.274, 9.174, 11.024], [6.244, 4.941, 6.727], [4.938, 7.596, 6.769], [1.471, 7.997, 8.415], [6.199, 8.6, 7.041], [1.042, 6.544, 5.89], [1.518, 5.007, 5.606], [0.704, 3.779, 6.326], [9.818, 9.891, 18.24], [1.318, 10.059, 14.841], [6.214, 7.165, 20.839], [9.714, 4.642, 20.649], [4.216, 2.017, 16.812], [7.964, 6.05, 21.131], [7.96, 9.929, 22.585], [7.746, 8.704, 18.175], [6.214, 4.64, 20.647], [7.933, 5.982, 19.079], [2.714, 7.164, 20.84], [1.169, 8.869, 17.648], [4.464, 6.05, 21.131], [0.962, 0.802, 21.117], [7.967, 7.49, 22.651], [7.643, 1.429, 15.267], [9.713, 1.921, 20.831], [2.934, 8.286, 15.397], [4.657, 5.95, 14.825], [3.031, 6.139, 16.972], [4.559, 5.596, 19.041], [4.461, 9.93, 22.589], [4.464, 7.489, 22.654], [8.274, 3.622, 18.162], [6.211, 9.893, 20.635], [4.462, 4.676, 22.6], [9.714, 7.167, 20.829], [4.462, 2.234, 22.646], [9.714, 9.896, 20.633], [6.215, 8.639, 22.222], [6.344, 4.765, 18.436], [2.646, 0.756, 17.01], [2.714, 9.89, 20.635], [8.023, 7.588, 16.328], [9.722, 5.056, 18.444], [0.957, 0.51, 19.051], [3.919, 4.568, 12.593], [0.963, 6.05, 21.13], [9.714, 8.638, 22.216], [0.964, 4.676, 22.602], [0.963, 2.233, 22.648], [0.552, 4.022, 17.33], [2.714, 8.639, 22.222], [2.713, 1.917, 20.83], [0.239, 7.572, 14.225], [-0.044, 4.532, 15.395], [9.714, 3.383, 22.229], [6.213, 3.383, 22.227], [8.621, 4.441, 14.364], [8.566, 2.547, 13.82], [7.962, 4.676, 22.603], [9.355, 5.998, 16.668], [2.712, 4.64, 20.646], [4.48, 8.687, 18.015], [5.925, 3.12, 17.441], [4.462, 0.801, 21.115], [0.959, 7.489, 22.651], [6.213, 1.917, 20.833], [7.81, 1.891, 17.3], [2.651, 4.966, 18.458], [7.963, 2.234, 22.65], [2.693, 9.96, 18.45], [3.097, 3.141, 18.013], [6.331, 6.385, 17.109], [0.945, 5.936, 19.075], [0.962, 9.929, 22.588], [4.487, 7.224, 16.31], [7.963, 0.804, 21.116], [6.043, 0.679, 16.929], [4.403, 0.32, 15.026], [6.049, 9.924, 18.486], [2.713, 3.383, 22.225], [6.884, 8.869, 11.803], [9.593, 8.86, 16.393], [1.682, 4.974, 14.586], [3.313, 9.651, 14.106], [3.471, 4.658, 14.359], [10.279, 2.641, 15.016], [0.377, 1.026, 15.556], [4.454, 0.635, 19.014], [6.712, 7.342, 18.908], [1.352, 2.123, 17.834], [7.799, 0.695, 18.944], [4.644, 8.606, 13.276], [0.974, 8.581, 15.648], [7.463, 5.751, 13.485], [5.786, 6.434, 12.097], [8.142, 7.504, 14.311], [6.238, 10.49, 15.03], [6.316, 8.786, 15.753]]}, "run_times": ["melt and quench of 2 cells with the learned potential PET-MAD, 64 runs (162 atoms): 2,114 to 5,623 s each on 4 vCPUs (AMD EPYC, Intel Xeon).", "r²SCAN relaxation, 128 runs (162 atoms): 72 to 1,006 s each on 16 vCPUs (AMD EPYC, Intel Xeon).", "HSE06 single point, 4 runs (162 atoms): 407 to 1,090 s each on 16 vCPUs (AMD EPYC, Intel Xeon)."]}